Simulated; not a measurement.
{"subject": "A step of wet etching: the Ge–H bond of GeH(GeH₃)₂–H, attacked in water by H₂SO₅, as an oxidant, with 3 further water molecules", "context": "The cluster is a free molecule that stands for one site of germanium, with no lattice to hold it. The etchant is met in sulfuric acid with H₂O₂. Clusters and etchants are crossed systematically, so this needn't be a workable etch, and one step's rate isn't a film's etch rate.", "cluster_smiles": "[GeH3][GeH:1]([GeH3])[H:2]", "etchant_smiles": "[OH:3][O:4]S(O)(=O)=O", "numbered_atoms": "1 is the centre, 2 leaves it, and 3 or an atom like it attacks, and parts from 4. Protons on N, O, S and halogens are free to move, so the names are of the starting forms.", "total_charge": 0, "method": {"search": "A learned potential (OrbMol-v2), with a correction for the solvent that we fitted to DFT, searched at random for the complexes, intermediates and saddles, with protons passing directly or by way of the other molecules. It kept only paths on which the named etchant breaks the named bond, though a water may bind the centre too, and which leave the cluster's other bonds whole. So an attack by another of the molecules, on another bond or on a capping group may be faster. Most of that search ran on a quicker network that we taught to copy the potential, which then refined the lowest. All structures are closed shells, so no path by way of radicals, or of the solid's own electrons and holes, was searched.", "structures_and_vibrations": "B3LYP-D4 in PySCF, in a C-PCM continuum of water with SMD's radii (but at least 2 Å for metals), then converged the lowest candidates, followed each saddle downhill to both its ends by relaxations in short steps, and gave the vibrations, by differences of its forces. Its basis is def2-SVP on H to F, and def2-TZVP on heavier atoms without the main groups' f functions, with diffuse functions on N, chalcogens and halogens. Every structure, vibration and energy here is from DFT or beyond. ", "energies": "Final energies are single points by PySCF, in the def2-TZVPD basis with density fitting, in SMD's continuum of water at 25 °C, with SMD18's radii for Br and I and at least 2 Å for each metal. Elements past Kr have def2's scalar-relativistic core potentials, and there is no other relativity, no spin–orbit coupling and no counterpoise correction. The second continuum is C-PCM, with 1.2 times the van der Waals radii (1.32 Å for H, and at least 2.4 Å for metals) and no surface tensions. The values in a vacuum are on the same structures. There most ions with two or more negative charges don't bind their last electrons, which only the basis holds in. CCSD(T) is a composite estimate of its basis limit in a vacuum, with ωB97M-V's solvation energy added: Hartree–Fock in quadruple zeta, MP2's correlation extrapolated from triple and quadruple zeta (both by PySCF), and Psi4's DLPNO-CCSD(T) less its local MP2 in triple zeta, with its normal cut-offs, but for a tight one on pairs and looser ones on triples. The bases are jun-cc-pV(n+d)Z for H, B to F and Al to Cl, cc-pwCVnZ for the d block, and aug-cc-pwCVnZ less its highest diffuse shell for the heavier p block, with core potentials from Cu on. The d block's outer cores and the heavier p block's d shells are correlated, and other cores are frozen. On 14 small reactions of ours, the local approximation was 0.014 eV (0.6% of their mean size) from canonical CCSD(T) on average, and at most 0.04 eV (3%), and bound every complex a little too weakly.", "charges_and_bond_orders": "Charges, Wiberg's bond orders (both in intrinsic atomic orbitals) and frontier levels are ωB97M-V's in SMD. Atoms are numbered by their lines in that point's own structure, and angles are in degrees.", "free_energies": "A free energy adds to each method's energy the zero-point and thermal terms of a rigid rotor and harmonic oscillator, with Grimme's free-rotor entropy for soft modes, at 1 mol/L. Each state is the lowest arrangement that was found for it, with no symmetry number or entropy of conformers, so values are for one bond. Changes of conformer and of hydrogen bonds, the moves of protons away from an intermediate's centre or within the reactants' and products' complexes, and a metal's uptake of water are all taken to be fast.", "barriers_and_rates": "The barrier is the largest rise in free energy along the path, from the separate reactants, their complex, or any intermediate that is reached before that rise's top. B3LYP-D4, with estimated thermal terms, judges which minima off the path are so reached. But where such a minimum seemed deep enough to raise the barrier, and its way in lay within about 30 kJ/mol of that top, ωB97M-V at 25 °C settles it for all methods. Every method's barrier is along the path that is lowest by ωB97M-V, which needn't be its own lowest. Rates are Eyring's, with no tunnelling or recrossing. The continuum is that of pure water at 25 °C at every temperature, which is a rough stand-in for a hot or concentrated bath, and its own entropy is counted in the energy. Bringing molecules together costs a gas's entropy here, so a barrier from the separate reactants probably grows too fast with temperature, by roughly 15 kJ/mol in 100 K, and these rates give no reliable activation energy."}, "known_errors": "These calculations missed their check against measurements, in every method. On 31 measured rates of molecules in water, ωB97M-V's barriers are 13 kJ/mol (17%) off on average, which is over a hundredfold in rate. It orders 49 of 53 clearly different pairs of molecules' rates rightly, but its differences are about as far off as the measured ones are large. Against 19 etch rates of Si, Ge and their compounds, each taken as one site's barrier, it's 27 kJ/mol (30%) off, and orders only 16 of 21 clear pairs rightly, so it doesn't predict selectivities. Its 22 activation energies are 30 kJ/mol (51%) too low on average. No molecule tested an oxidation, fluoride's attack on Si, or any bond of Si or Ge but Si–O, and nothing tested HfO₂, ZrO₂, a low-k film or any III–V compound but AlN. For bonds of Ge, ωB97M-V rightly makes SiGe slower than Si in TMAH, but with a barrier 40 kJ/mol (46%) too high. That of Ge in H₂O₂ is 57 (83%) too high, which wrongly makes it slower than Si there, though it really etches far faster. In our oxidations by peroxides, ωB97M-V is on average 14 kJ/mol (about 12% of the barrier) above CCSD(T) at 100 highest saddles whose O–O is over 1.7 Å, by up to 49, but on average level with it at 292 shorter ones. So a barrier with a long O–O is probably too high, and its choice between two mechanisms with unlike O–O lengths is unreliable. The products' complex is the lowest oxidised form that was found, which may lie further steps beyond the last saddle. In our own tests, three new searches in place of the one, with an earlier and less thorough way of following them up, moved 102 barriers by 4 kJ/mol (6%) on average, 13 of them by over 10, and by at most 26. Converging and vibrating the structures again in a triple-zeta basis on every atom moved 21 smaller cases' barriers by 1.2 kJ/mol (1.4%) on average, and by at most 4. The forces leave out the grid's response. Adding it, on a finer grid, moved 34 structures' free energies by 0.3 kJ/mol on average (0.4% of a typical barrier), and by at most 3.", "separate_reactants": {"about": "The zero of every level is the cluster alone at 1 mol/L, and the etchant together with its waters at 1 mol/L, each in the continuum. That leaves out the coming together of HSO₅⁻ and H₃O⁺ from a dilute bath, whose free energy is +20 kJ/mol by ωB97M-V at 1 mol/L, from three waters round each.", "cluster": {"centre": "Ge2", "centre's_charge": 0.15, "centre's_neighbours": [{"atoms": "Ge2–H7", "group": "H, which leaves", "length_ang": 1.546, "bond_order": 0.97, "charge": -0.08}, {"atoms": "Ge2–Ge1", "group": "GeH₃", "length_ang": 2.437, "bond_order": 0.99, "charge": 0.28, "angle_from_the_leaving_atom": 110}, {"atoms": "Ge2–Ge3", "group": "GeH₃", "length_ang": 2.437, "bond_order": 0.99, "charge": 0.28, "angle_from_the_leaving_atom": 110}, {"atoms": "Ge2–H8", "group": "H", "length_ang": 1.546, "bond_order": 0.97, "charge": -0.08, "angle_from_the_leaving_atom": 107}], "highest_filled_eV": -9.348, "lowest_empty_eV": 1.337}, "etchant_with_its_waters": {"molecules": "HSO₅⁻ + H₃O⁺ + 2 H₂O", "highest_filled_eV": -10.793}}, "mechanism": "oxidation in one step", "lowest_path_found": [{"point": "the reactants' complex", "molecules": "HSO₅⁻ + Ge₃H₈ + H₃O⁺ + 2 H₂O", "free_energy_at_25_C_kJ_per_mol": {"ωB97M-V": 25.9, "PBE0-D3(BJ)": 24.0, "r²SCAN-D4": 26.7, "LC-ωPBE-D3(BJ)": 21.9, "ωB97M-V in C-PCM": 38.0}, "energy_without_thermal_terms_by_ωB97M-V_kJ_per_mol": -20.2, "centre": "Ge2", "centre's_charge": 0.15, "centre's_neighbours": [{"atoms": "Ge2–H4", "group": "H, which leaves", "length_ang": 1.549, "bond_order": 0.94, "charge": -0.1}, {"atoms": "Ge2–Ge1", "group": "GeH₃", "length_ang": 2.438, "bond_order": 0.99, "charge": 0.28, "angle_from_the_leaving_atom": 110}, {"atoms": "Ge2–Ge3", "group": "GeH₃", "length_ang": 2.436, "bond_order": 0.99, "charge": 0.27, "angle_from_the_leaving_atom": 110}, {"atoms": "Ge2–H17", "group": "H", "length_ang": 1.547, "bond_order": 0.97, "charge": -0.07, "angle_from_the_leaving_atom": 105}], "imaginary_modes_counted_as_real_per_cm": ["90i"]}, {"point": "saddle 1", "what": "Between the two ends of its descents, Ge2–O5 forms, H4–O5 forms, Ge2–H4 breaks and O5–O6 breaks.", "unstable_mode_per_cm": "764i", "that_mode_mostly_changes": ["H4–O5", "Ge2–H4"], "free_energy_at_25_C_kJ_per_mol": {"ωB97M-V": 123.0, "PBE0-D3(BJ)": 90.5, "r²SCAN-D4": 62.1, "LC-ωPBE-D3(BJ)": 135.6, "ωB97M-V in C-PCM": 150.0}, "energy_without_thermal_terms_by_ωB97M-V_kJ_per_mol": 78.1, "centre": "Ge2", "centre's_charge": 0.19, "centre's_neighbours": [{"atoms": "Ge2–H4", "group": "H, which leaves", "length_ang": 1.626, "bond_order": 0.71, "charge": 0.0}, {"atoms": "Ge2–Ge1", "group": "GeH₃", "length_ang": 2.439, "bond_order": 0.98, "charge": 0.29, "angle_from_the_leaving_atom": 105}, {"atoms": "Ge2–Ge3", "group": "GeH₃", "length_ang": 2.438, "bond_order": 0.98, "charge": 0.28, "angle_from_the_leaving_atom": 107}, {"atoms": "Ge2–O5", "group": "OH(O)", "length_ang": 3.04, "bond_order": 0.1, "charge": -0.41, "hydrogen_bonds_accepted": 0, "angle_from_the_leaving_atom": 9}, {"atoms": "Ge2–H17", "group": "H", "length_ang": 1.545, "bond_order": 0.96, "charge": -0.06, "angle_from_the_leaving_atom": 105}], "other_changing_bonds": [{"atoms": "H4–O5", "length_ang": 1.458, "bond_order": 0.22}, {"atoms": "O5–O6", "length_ang": 1.721, "bond_order": 0.68}]}, {"point": "the products' complex", "molecules": "Ge₃H₇SO₄⁻ + H₃O⁺ + 3 H₂O", "free_energy_at_25_C_kJ_per_mol": {"ωB97M-V": -368.3, "PBE0-D3(BJ)": -367.6, "r²SCAN-D4": -357.4, "LC-ωPBE-D3(BJ)": -375.4, "ωB97M-V in C-PCM": -359.9}, "energy_without_thermal_terms_by_ωB97M-V_kJ_per_mol": -428.9, "centre": "Ge2", "centre's_charge": 0.52, "centre's_neighbours": [{"atoms": "Ge2–H4", "group": "H(O), which leaves", "length_ang": 4.919, "bond_order": 0, "charge": 0.4}, {"atoms": "Ge2–Ge1", "group": "GeH₃", "length_ang": 2.442, "bond_order": 0.97, "charge": 0.29}, {"atoms": "Ge2–Ge3", "group": "GeH₃", "length_ang": 2.441, "bond_order": 0.97, "charge": 0.29}, {"atoms": "Ge2–O10", "group": "O(S)", "length_ang": 1.908, "bond_order": 0.6, "charge": -0.89, "hydrogen_bonds_accepted": 1}, {"atoms": "Ge2–H17", "group": "H", "length_ang": 1.541, "bond_order": 0.95, "charge": -0.07}], "imaginary_modes_counted_as_real_per_cm": ["21i"]}], "barrier": {"at_25_C_kJ_per_mol": {"ωB97M-V": 123.0, "PBE0-D3(BJ)": 90.5, "r²SCAN-D4": 62.1, "LC-ωPBE-D3(BJ)": 135.6, "ωB97M-V in C-PCM": 150.0}, "range_over_the_methods_kJ_per_mol": 87.9, "that_range_as_percent_of_ωB97M-V's_barrier": 71, "by_ωB97M-V_it_runs": "from the separate reactants to saddle 1", "its_parts_by_ωB97M-V_kJ_per_mol": {"energy_in_a_vacuum": 88.6, "the_continuum": -10.5, "zero_point_energy": -6.5, "thermal_enthalpy": 2.5, "minus_T_times_entropy": 48.9}, "the_same_rise_by_the_structures'_B3LYP-D4_kJ_per_mol": 85.0}, "rates": [{"celsius": 25, "barrier_by_ωB97M-V_kJ_per_mol": 123.0, "log10_of_the_rate_per_second_with_1_mol_per_L_of_etchant_with_its_parts_together": {"ωB97M-V": -8.8, "PBE0-D3(BJ)": -3.1, "r²SCAN-D4": 1.9, "LC-ωPBE-D3(BJ)": -11.0, "ωB97M-V in C-PCM": -13.5}}, {"celsius": 80, "barrier_by_ωB97M-V_kJ_per_mol": 132.7, "log10_of_the_rate_per_second_with_1_mol_per_L_of_etchant_with_its_parts_together": {"ωB97M-V": -6.8, "PBE0-D3(BJ)": -1.9, "r²SCAN-D4": 2.2, "LC-ωPBE-D3(BJ)": -8.6, "ωB97M-V in C-PCM": -10.8}}, {"celsius": 130, "barrier_by_ωB97M-V_kJ_per_mol": 141.5, "log10_of_the_rate_per_second_with_1_mol_per_L_of_etchant_with_its_parts_together": {"ωB97M-V": -5.4, "PBE0-D3(BJ)": -1.2, "r²SCAN-D4": 2.5, "LC-ωPBE-D3(BJ)": -7.0, "ωB97M-V in C-PCM": -8.9}}], "net_reaction": {"about": "That bond's reaction with the neutral reagent, between separate molecules in the continuum with no explicit water, each at 1 mol/L but for water, which is pure. The path's own products may differ from these, as by taking up water. Against eight measured equilibria, ωB97M-V's net reactions are 28 kJ/mol (109%) too favourable for the four in which HF replaces a borate's OH, and 6 (47%) off on average for the rest.", "smiles": "O=S(=O)(O)OO + [GeH3][GeH2][GeH3] >> O=S(=O)(O)O + [OH][GeH]([GeH3])[GeH3]", "free_energy_at_25_C_kJ_per_mol": {"ωB97M-V": -373.3, "PBE0-D3(BJ)": -368.8, "r²SCAN-D4": -362.7, "LC-ωPBE-D3(BJ)": -377.1, "CCSD(T)": -380.6, "ωB97M-V in C-PCM": -363.7}, "energy_without_thermal_terms_by_ωB97M-V_kJ_per_mol": -379.0}, "starts_in_the_search": 8610, "doubts": ["Some of these results are doubtful; see the notes after them."], "series": ["Ge–H, with H or GeH₃ on the centre, in which what changes is the number of GeH₃ groups on the centre", "MH–H with two M′H₃ groups, in which what changes is the elements M and M′", "GeH(GeH₃)₂–H with each etchant"], "structures_ang": {"the separate cluster": ["Ge 0.078 -1.775 1.013", "Ge -0.942 0.286 0.205", "Ge 0.616 1.564 -1.163", "H 1.325 -1.458 1.865", "H -0.905 -2.591 1.881", "H 0.518 -2.656 -0.175", "H -2.202 -0.053 -0.624", "H -1.400 1.145 1.406", "H -0.028 2.865 -1.689", "H 1.074 0.728 -2.376", "H 1.867 1.945 -0.344"], "the reactants' complex": ["Ge -1.196 3.253 -0.976", "Ge -2.286 1.198 -0.244", "Ge -2.257 -0.537 -1.954", "H -1.617 0.669 1.050", "O 0.917 0.364 2.086", "O 1.403 1.548 1.435", "S 2.262 1.129 0.068", "O 1.303 0.423 -0.780", "O 3.353 0.285 0.525", "O 2.634 2.444 -0.391", "O 0.758 -2.140 -0.346", "O 3.022 -2.506 0.767", "O -1.148 -2.326 1.351", "H -0.156 2.961 -2.074", "H -2.251 4.216 -1.561", "H -0.490 3.962 0.196", "H -3.751 1.502 0.149", "H -0.862 -0.659 -2.594", "H -2.651 -1.910 -1.371", "H -3.265 -0.180 -3.067", "H -0.002 0.306 1.748", "H 0.881 -1.169 -0.563", "H 1.636 -2.406 0.129", "H -0.006 -2.207 0.341", "H 2.971 -2.780 1.697", "H 3.267 -1.554 0.790", "H -0.803 -2.383 2.257", "H -1.665 -1.503 1.333"], "saddle 1": ["Ge 0.997 -1.354 2.937", "Ge -0.154 0.659 2.182", "Ge 1.327 2.506 1.596", "H -0.935 0.216 0.826", "O -1.988 0.085 -0.173", "O -3.182 -0.154 -1.389", "S -2.439 -0.594 -2.721", "O -1.549 0.500 -3.117", "O -1.707 -1.828 -2.430", "O -3.557 -0.786 -3.633", "O 0.171 -2.302 -0.536", "O 1.886 -0.500 -0.791", "O 0.743 1.376 -1.989", "H 2.185 -1.646 2.002", "H 1.532 -1.119 4.365", "H 0.045 -2.565 2.949", "H -1.270 1.097 3.157", "H 2.636 1.938 1.013", "H 0.668 3.416 0.539", "H 1.652 3.340 2.850", "H -2.224 1.029 -0.078", "H 0.506 2.111 -1.401", "H 0.537 -3.172 -0.759", "H -0.531 -2.125 -1.213", "H 2.186 -0.213 0.091", "H 1.178 -1.272 -0.661", "H -0.114 1.043 -2.360", "H 1.403 0.315 -1.259"], "the products' complex": ["Ge 3.077 -0.055 0.865", "Ge 1.795 -0.753 -1.093", "Ge 2.087 -3.029 -1.924", "H -1.361 2.480 0.852", "O -2.174 2.564 0.222", "O -2.122 -1.330 0.369", "S -0.682 -1.349 0.629", "O -0.309 -0.543 1.798", "O -0.115 -2.690 0.675", "O -0.050 -0.628 -0.627", "O -3.773 0.739 1.039", "O -0.217 2.172 1.817", "O -1.407 1.405 -1.936", "H 2.893 -1.067 2.007", "H 2.641 1.347 1.322", "H 4.560 -0.018 0.448", "H 1.769 0.310 -2.209", "H 0.764 -3.508 -2.549", "H 2.498 -3.967 -0.778", "H 3.192 -3.022 -2.999", "H -3.205 -0.052 0.869", "H -0.915 0.647 -1.546", "H -2.864 1.889 0.583", "H -3.919 0.755 1.998", "H 0.650 2.447 1.479", "H -0.193 1.183 1.820", "H -1.869 2.177 -0.678", "H -0.752 1.896 -2.455"]}, "notes_on_the_results": {"doubts": ["The structures' own method gives a barrier 38 kJ/mol lower, so ωB97M-V's own saddle may lie elsewhere."]}, "run_times": ["search by a learned potential (OrbMol-v2) plus a model of solvation (28 atoms): 551 s on 32 vCPUs (Intel Xeon).", "convergence of saddles, with the descents to their ends, by B3LYP-D4 in C-PCM water, in PySCF (28 atoms): 1,853 s on 16 vCPUs (AMD EPYC).", "relaxation of the lowest candidates by B3LYP-D4 in C-PCM water, in PySCF, 3 runs (28 atoms): 208 to 859 s each on 16 vCPUs (AMD EPYC).", "vibrations by B3LYP-D4 in C-PCM water, in PySCF, 3 runs (28 atoms): 896 to 1,209 s each on 32 vCPUs (AMD EPYC).", "search by a learned potential (OrbMol-v2) plus a model of solvation, 3 runs (11 to 17 atoms): 18 to 750 s each on 16 vCPUs (AMD EPYC).", "relaxation of the lowest candidates by B3LYP-D4 in C-PCM water, in PySCF, 4 runs (7 to 12 atoms): 51 to 68 s each on 4 vCPUs (AMD EPYC).", "vibrations by B3LYP-D4 in C-PCM water, in PySCF, 3 runs (7 to 11 atoms): 86 to 227 s each on 4 vCPUs (AMD EPYC).", "relaxation of the lowest candidates by B3LYP-D4 in C-PCM water, in PySCF (17 atoms): 199 s on 8 vCPUs (AMD EPYC).", "vibrations by B3LYP-D4 in C-PCM water, in PySCF, 2 runs (12 to 17 atoms): 214 to 281 s each on 16 vCPUs (AMD EPYC).", "search by a learned potential (OrbMol-v2) plus a model of solvation, 2 runs (7 to 8 atoms): 141 to 193 s each on 4 vCPUs (AMD EPYC).", "def2-TZVPD single points in PySCF, in four functionals in SMD water, and in ωB97M-V also in C-PCM and a vacuum, 3 runs (28 atoms): 720 to 997 s each on 8 vCPUs (AMD EPYC).", "def2-TZVPD single points in PySCF, in four functionals in SMD water, and in ωB97M-V also in C-PCM and a vacuum, 5 runs (7 to 17 atoms): 83 to 347 s each on 4 vCPUs (AMD EPYC)."]}